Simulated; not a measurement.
{"series": "Hf(CH3O)(MeCp)(CH3)* → Hf(CH3O)(MeCp)* + CH3* (MeCp is methylcyclopentadienyl, C6H7), on the clean faces of conductors", "what_changes": "the face", "about": "These values are gathered from the members' own records, and the series may have further members that aren't given here. A pair of members is compared in the methods that have both. The methods disagree on it if two put it in opposite orders, each by more than any stated margin, and it's otherwise too close to tell if one is within that margin. Signs are counted likewise. A percentage is null where the mean size is within the margin. Agreement between methods doesn't show that they're right.", "quantities": [{"quantity": "the reaction's energy, in eV", "methods_and_checks": ["Plane-wave PAW DFT. rev-vdW-DF2 made the structures and vibrations, from starts that learned potentials proposed, and r²SCAN+rVV10, optB88-vdW and RPBE are single points on those structures. optB88-vdW is close kin to rev-vdW-DF2, so their agreement shows little, and RPBE has no dispersion, so it binds large fragments too weakly. A star marks what is adsorbed. Each fragment is alone in its cell on a clean face, where a film that grows is crowded and rough. Energies are electronic, with no zero-point energy unless they say so. Against 9 binding energies of H, O and small molecules on Ru, Rh and Ir, derived from measurements, the mean absolute error was 0.33 eV (29% of the mean size) in rev-vdW-DF2, 0.49 (43%) in r²SCAN+rVV10, 0.33 (29%) in optB88-vdW and 0.29 (25%) in RPBE. In rev-vdW-DF2, all of them were too strong. RPBE's error is mostly that of NH₃ and two alkanes, which it binds too weakly or not at all. In rev-vdW-DF2, 7 differences between them of over 0.2 eV (0.61 on average) were 25% off, and 100% had the right sign. So rev-vdW-DF2 missed our pass mark (0.2 eV and 25%, with differences under 50% off and 85% right in sign). Trends between faces are barely tested. No measured case had a halogen, a precursor or a large ligand, or was on Mo or a compound. In all 26 whole reactions that were checked against tabulated enthalpies (of metal halides, carbonyls and RuO₄), all four methods put the way from the gaseous precursor to the film too far uphill, by a mean 1.6 to 1.9 eV a molecule (47% to 57% of the mean size). Their spread doesn't show this error, and how it's shared among the steps is unknown."], "members": [{"member": "HfN(100)", "rev-vdW-DF2": 0.23, "r²SCAN+rVV10": 0.13, "optB88-vdW": 0.13, "RPBE": -0.04}, {"member": "HfSi(210)", "rev-vdW-DF2": 0.54, "r²SCAN+rVV10": 0.62, "optB88-vdW": 0.64, "RPBE": 0.54}], "agreement": {"margin": 0.05, "all methods but RPBE": {"on_each_member's_sign": {"agree": 2, "disagree": 0}, "on_each_pair's_order": {"agree": 1, "disagree": 0}}, "all methods": {"on_each_member's_sign": {"agree": 1, "disagree": 0, "too_close_to_tell": 1}, "on_each_pair's_order": {"agree": 1, "disagree": 0}}, "r²SCAN+rVV10 against rev-vdW-DF2": {"on_each_member's_sign": {"agree": 2, "disagree": 0}, "on_each_pair's_order": {"agree": 1, "disagree": 0}, "mean_difference": -0.01, "mean_absolute_difference_as_percent_of_the_mean_size": 23.4, "mean_absolute_difference_in_changes_between_members_as_percent_of_their_mean_size": 58.1}, "optB88-vdW against rev-vdW-DF2": {"on_each_member's_sign": {"agree": 2, "disagree": 0}, "on_each_pair's_order": {"agree": 1, "disagree": 0}, "mean_difference": 0.0, "mean_absolute_difference_as_percent_of_the_mean_size": 26.0, "mean_absolute_difference_in_changes_between_members_as_percent_of_their_mean_size": 64.5}, "RPBE against rev-vdW-DF2": {"on_each_member's_sign": {"agree": 1, "disagree": 0, "too_close_to_tell": 1}, "on_each_pair's_order": {"agree": 1, "disagree": 0}, "mean_difference": -0.135, "mean_absolute_difference_as_percent_of_the_mean_size": 35.1, "mean_absolute_difference_in_changes_between_members_as_percent_of_their_mean_size": 87.1}}}, {"quantity": "the barrier, as the rise from the reactants to the highest of them, the top and the products, in eV", "methods_and_checks": ["Plane-wave PAW DFT. rev-vdW-DF2 made the structures and vibrations, from starts that learned potentials proposed, and r²SCAN+rVV10, optB88-vdW and RPBE are single points on those structures. optB88-vdW is close kin to rev-vdW-DF2, so their agreement shows little, and RPBE has no dispersion, so it binds large fragments too weakly. A star marks what is adsorbed. Each fragment is alone in its cell on a clean face, where a film that grows is crowded and rough. Energies are electronic, with no zero-point energy unless they say so. Against 15 barriers of small molecules on Ru, Rh, Ir and NiAl, derived from measurements (three are those of functionals that match molecular beams, one of them RPBE), the mean absolute error was 0.41 eV (46% of the mean size) in rev-vdW-DF2, 0.50 (55%) in r²SCAN+rVV10, 0.35 (39%) in optB88-vdW and 0.16 (18%) in RPBE. On average rev-vdW-DF2 put the 7 from the gas 0.56 eV (77%) too low, the 5 splittings on the surface 0.29 eV (31%) too low and the 3 recombinations 0.28 eV (22%) too high. In rev-vdW-DF2, 29 differences between them of over 0.2 eV (0.87 on average) were 58% off, and 86% had the right sign. So rev-vdW-DF2 missed our pass mark (0.2 eV and 25%, with differences under 50% off and 85% right in sign). RPBE met it. Trends between faces are barely tested. No measured case had a halogen, a precursor or a large ligand, or was on Mo or a silicide. In all 26 whole reactions that were checked against tabulated enthalpies (of metal halides, carbonyls and RuO₄), all four methods put the way from the gaseous precursor to the film too far uphill, by a mean 1.6 to 1.9 eV a molecule (47% to 57% of the mean size). Their spread doesn't show this error, and how it's shared among the steps is unknown."], "members": [{"member": "HfN(100)", "note": "On a rigid slab the saddle has no imaginary mode, so its lowest one is left out of the rates.", "rev-vdW-DF2": 0.7, "r²SCAN+rVV10": 0.67, "optB88-vdW": 0.64, "RPBE": 0.58}, {"member": "HfSi(210)", "rev-vdW-DF2": 0.9, "r²SCAN+rVV10": 1.02, "optB88-vdW": 0.94, "RPBE": 0.98}], "agreement": {"margin": 0.05, "all methods but RPBE": {"on_each_member's_sign": {"agree": 2, "disagree": 0}, "on_each_pair's_order": {"agree": 1, "disagree": 0}}, "all methods": {"on_each_member's_sign": {"agree": 2, "disagree": 0}, "on_each_pair's_order": {"agree": 1, "disagree": 0}}, "r²SCAN+rVV10 against rev-vdW-DF2": {"on_each_member's_sign": {"agree": 2, "disagree": 0}, "on_each_pair's_order": {"agree": 1, "disagree": 0}, "mean_difference": 0.045, "mean_absolute_difference_as_percent_of_the_mean_size": 9.4, "mean_absolute_difference_in_changes_between_members_as_percent_of_their_mean_size": 75.0}, "optB88-vdW against rev-vdW-DF2": {"on_each_member's_sign": {"agree": 2, "disagree": 0}, "on_each_pair's_order": {"agree": 1, "disagree": 0}, "mean_difference": -0.01, "mean_absolute_difference_as_percent_of_the_mean_size": 6.2, "mean_absolute_difference_in_changes_between_members_as_percent_of_their_mean_size": 50.0}, "RPBE against rev-vdW-DF2": {"on_each_member's_sign": {"agree": 2, "disagree": 0}, "on_each_pair's_order": {"agree": 1, "disagree": 0}, "mean_difference": -0.02, "mean_absolute_difference_as_percent_of_the_mean_size": 12.5, "mean_absolute_difference_in_changes_between_members_as_percent_of_their_mean_size": 100.0}}}]}